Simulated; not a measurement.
{"formula": "CaIn2SnO6", "space_group": "R3", "property": "surface energy and band edges", "of": {"face": "(1 1 -2 0)", "terminations": ["O, with O at 0.34 Å and O at 0.53 Å beneath it as cut", "O, with O at 0.10 Å, O at 0.20 Å and CaIn2Sn at 1.02 Å beneath it as cut"]}, "method": {"name": "r²SCAN on a slab, with HSE06 for the band edges that are marked so", "program": "dft", "known_error": "In our tests on ten faces, ionisation energies were on average 0.4 eV off in HSE06 and 0.8 in r²SCAN, and up to 1.1 and 1.7 too low (MgO), and seven faces' affinities 0.3 and 0.4 eV off on average, and up to 0.9 and 1.2; the surface energy is untested."}, "notes": ["The band edges are the crystal's own, and leave out the face's states in the gap, which either side may hold.", "The slab's two sides differ, so its energy and stress are their means, and any pair of numbers is in the order of the terminations.", "The slab is bare and stoichiometric. A learned potential (PET-OMat) chose its cut and starting positions, from which r²SCAN relaxed it, with its middle held. A reconstruction may have been missed.", "The values leave out spin–orbit coupling.", "The remaining notes are on the crystal's structure and ground state.", "The gap of an oxide of Zn, Cd, In or tetravalent Sn in r²SCAN is often half the real one."], "caution": "Some of these results are doubtful; see the notes after them.", "values": {"mean_surface_energy_J_per_m2": 1.35, "ionisation_energy_eV": [7.35, 6.99], "electron_affinity_eV": [4.95, 4.58], "ionisation_energy_hse06_eV": [8.07, 7.71], "electron_affinity_hse06_eV": [4.71, 4.35], "filled_surface_states_above_valence_top_eV": 0.38, "mean_tensile_surface_stress_averaged_over_directions_N_per_m": 2.0, "outer_atoms_move_out_from_slab_middle_A": [{"O": -0.3}, {"O": -0.14}]}, "structure": {"cell": {"a": 5.53, "c": 14.744}, "sites": [["Ca", "3a", 0, 0, 0], ["In", "3a", 0, 0, 0.2156], ["In", "3a", 0, 0, 0.7206], ["Sn", "3a", 0, 0, 0.5128], ["O", "9b", 0.0118, 0.3579, 0.7827], ["O", "9b", 0.0635, 0.6897, 0.2755]], "relaxed_in": "r²SCAN", "starting_structure": "a calculated one from the Alexandria database", "slab": {"atoms": 60, "thickness_A": 16.6, "surface_cell": {"a": 5.86, "b": 8.06, "gamma": 85.4}}}, "ground_state": {"method": "r²SCAN", "program": "dft", "energy_above_hull_meV_per_atom": 35, "magnetic_order": "none"}, "notes_on_the_results": {"notes": ["Relaxing forms new In–O bonds of 2.13 Å in place of severed ones.", "It moves O atoms by up to 1.3 Å, so the values are of a face that has rearranged, and may no longer end as it was cut.", "The cut breaks 8.5 In–O (2.11 to 2.28 Å), 4.2 Ca–O (2.26 to 2.44 Å) and 4.2 Sn–O (2.07 to 2.11 Å) bonds per nm², for the two new faces together."]}, "run_times": {"this_property": ["The learned potential PET-OMat, first guess at the structure, which DFT may not use (10 atoms): 13 s on 4 vCPUs (AMD EPYC).", "The learned potential PET-OMat, screening and relaxations of candidate slabs, 6 runs (at most 128 atoms): from 52 s (1 face) to 4.4 min (14 faces) on 16 vCPUs, summing to 12 min.", "r²SCAN single point, 17 runs: from 11 s (50 atoms, 16 k-points, cell with vacuum) to 10 min (90 atoms, 50 k-points, cell with vacuum) on 16 vCPUs, summing to 22 min.", "r²SCAN single point, 6 runs (10 atoms): from 12 s (80 k-points) to 18 s (96 k-points) on 4 vCPUs, summing to 87 s.", "r²SCAN relaxation in a fixed cell, 2 runs (6 k-points, cell with vacuum): 33 s (40 atoms, 5 steps) and 37 s (60 atoms, 6 steps) on 16 vCPUs (Intel Xeon).", "r²SCAN single point with band energies (60 atoms, 12 k-points, bands at 29 k-points, cell with vacuum): 63 s on 16 vCPUs (AMD EPYC).", "r²SCAN single point with band energies (10 atoms, 4×4×4 k-mesh, bands at 1 k-point): 8 s on 4 vCPUs (AMD EPYC).", "HSE06 single point with band energies (10 atoms, 4×4×4 k-mesh, bands at 1 k-point): 22 s on 16 vCPUs (AMD EPYC).", "HSE06 single point (40 atoms, 6 k-points, cell with vacuum): 63 s on 16 vCPUs (AMD EPYC).", "Together these used 10 vCPU-hours.", "These runs were for 7 cuts of its faces together."]}}